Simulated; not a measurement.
{"formula": "GeS", "space_group": "P4/nmm", "property": "band gap", "method": {"name": "HSE06, without phonons or spin–orbit coupling, but for the values that name the coupling", "program": "dft", "known_error": "In our tests on 150 semiconductors to which it gave 1 to 4 eV, HSE06 missed the measured gap by 0.3 eV on average, and was up to about 1 eV too narrow in ionic ones."}, "notes": ["HSE06's band edges were sought on its k-mesh, at points where the ground state's bands lie at or near their edges, and where its own levels pointed to a narrower gap. So a place that symmetry doesn't fix is usually taken from those bands, and is only rough.", "Coordinates of k are in the reciprocal axes of the conventional cell."], "structure": {"origin_choice": 2, "cell": {"a": 3.836, "c": 5.617}, "sites": [["Ge", "2c", 0.25, 0.25, 0.2139], ["S", "2c", 0.25, 0.25, 0.7858]], "relaxed_in": "r²SCAN+rVV10", "starting_structure": "a guess, made by putting other elements into another crystal's structure, and relaxing or resizing it with learned potentials"}, "values": {"band_gap_eV": 1.15, "gap_type": "direct", "valence_top_at": "near k = (0.42, 0, 0.49)", "conduction_bottom_at": "near k = (0.42, 0, 0.49)", "least_direct_gap_eV": 1.15, "band_gap_with_spin_orbit_eV": 1.13}, "measured": ["Measured on GeS (phase not stated): band gap 1.65 eV (direct).", "Measured on GeS (Pnma): band gap 1.6 eV.", "Measured on GeS (Pnma): smallest direct gap 1.6 eV (single crystal, room-temperature absorption).", "Measured on GeS (Pnma): smallest direct gap 1.7 eV (single crystal, 20 K, photoreflectance)."], "ground_state": {"method": "r²SCAN+rVV10", "program": "dft", "energy_above_hull_meV_per_atom": 110, "band_gap_eV": 0.85, "magnetic_order": "none"}, "notes_on_the_results": {"notes": ["The gap with spin–orbit coupling is HSE06's, less the 0.02 eV that the coupling takes from the gap in r²SCAN on this structure.", "The remaining notes are on the crystal's structure and ground state.", "Another structure of this formula, a measured one (COD 2107064) in space group Pnma, lies 90 meV per atom below the crystal."]}, "run_times": {"this_property": ["HSE06 single point with band energies (4 atoms, 245 k-points, bands at 5 k-points): 11 s on 16 vCPUs (AMD EPYC).", "r²SCAN single point, 2 runs (4 atoms): 4 s (100 k-points) and 6 s (490 k-points) on 4 vCPUs (AMD EPYC).", "r²SCAN single point with band energies, 4 runs (4 atoms, 256 k-points): from 5 s (bands at 23 k-points) to 7 s (bands at 158 k-points) on 4 vCPUs (AMD EPYC), summing to 22 s.", "r²SCAN+SOC single point with band energies (4 atoms, 245 k-points, with a search for the band edges over many further k-points): 5 s on 16 vCPUs (AMD EPYC).", "Together these used 6.4 vCPU-minutes.", "Of these, the runs added for a study of the band edges with spin–orbit coupling (methods run: r²SCAN, r²SCAN+SOC) used 3.5 vCPU-minutes.", "A calculation may also rest on runs that weren't added for it."]}}